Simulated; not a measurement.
{"formula": "NbNi4Zn", "space_group": "F-43m", "property": "magnetic ground state among collinear orders", "method": {"name": "r²SCAN", "program": "dft", "known_error": "On metals of V to Ni other than oxides and halides in our tests, it told rightly whether a magnet has a net moment or is an antiferromagnet in 82 of 96, made strong magnets' net moments 14% too large on average, and gave moments to 13 of 22 that have no magnetic order. Its competing phases and elements may have used any of our builds. Put on one zero, their energies agreed within 0.13 meV per atom in nine of ten, but about one magnetic run in fifty ended in another state."}, "notes": ["The moments are spins alone, and a site's is that within a sphere whose radius is about 0.4 of its atom's shortest bond.", "The polarisation is averaged over about 0.1 eV.", "Moments that are too large can reverse the polarisation's sign, as they do in iron.", "In our tests r²SCAN made most magnetic metals' net moments too large, a few by over half. A weak moment can be several times too large, and even a large one may not be real."], "caution": "Some of these results are doubtful; see the notes after them.", "structure": {"cell": {"a": 6.617}, "sites": [["Nb", "4a", 0, 0, 0], ["Ni", "16e", 0.6247, 0.6247, 0.6247], ["Zn", "4c", 0.25, 0.25, 0.25]], "relaxed_in": "r²SCAN", "starting_structure": "a calculated one from the Alexandria database"}, "values": {"magnetic_order": "ferromagnetic", "kind_of_order_is_decided_in_this_method": false, "net_moment_μB_per_formula_unit": 0.45, "magnetisation_T": 0.073, "site_moments_μB": {"Ni": 0.14}, "spin_polarisation_at_fermi_level_percent": 28, "list_of_orders": [{"order": "parallel spins", "energy_meV_per_magnetic_atom": 0}, {"order": "no moments", "energy_meV_per_magnetic_atom": 1.7}]}, "ground_state": {"method": "r²SCAN", "program": "dft", "energy_above_hull_meV_per_atom": 74}, "notes_on_the_results": {"notes": ["By their coarse meshes of k-points, the list's energies can be several meV off.", "The magnetic order is undecided, since the lowest states are too close to rank with confidence. One of them has no moments, and the values are for another. DFT often gives a metal weak moments that the real one lacks, so this one's may not be real.", "This is the lowest state found from seven collinear starts. The list's distances and energies, per Ni, are from rougher runs with fewer k-points, on the structure relaxed from parallel spins. With the full k-points, and relaxed only where that promised a gain, the best other state lies 2.8 meV per Ni higher."]}}